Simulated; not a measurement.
{"material": "HfSeS on PdSe₂", "family": "stacked monolayers of transition-metal dichalcogenides", "design": {"first": "PdSe2", "second": "HfSeS"}, "what": "The band offsets of one monolayer on another. The barrier for an electron is the second sheet's conduction edge less the first's, and for a hole the first's valence edge less the second's. Where a sheet's two faces are of different elements, the one named last faces the other sheet. A polar sheet's free structure may be given either way up. No sheet's stability was tested. Structures are Cartesian, in Å.", "method": "The programs are VASP 6.6.1 (our patched build r9) and our DFT code, both without spin polarisation. Each free sheet is relaxed in r²SCAN+rVV10 in VASP, within its structure type, after a rough relaxation in PBEsol. Its band edges against the vacuum are from HSE06 in VASP, plus a shift by spin–orbit coupling. Its r²SCAN edges, which are given for comparison, are also VASP's, without the coupling. For PdSe₂, the spin–orbit shift is from r²SCAN in VASP. For HfSeS, the spin–orbit shift is from r²SCAN in VASP. The rise in the vacuum level across HfSeS is from HSE06 in VASP, without the coupling. A slightly strained common cell gives the spacing, the binding and the dipole that joining makes, which is added to the offsets. The stack is relaxed in r²SCAN+rVV10 in VASP, with no dipole correction, and then in our DFT code, with a dipole correction, to forces of 0.03 eV/Å. Its binding and dipole are from single points in r²SCAN+rVV10 in our DFT code, with a dipole correction and without spin–orbit coupling. The common cell stands for a twisted or incommensurate stack, on which the spacing and binding depend. The sheets' mixing of states and screening of each other are left out, as are excitons, and an alloy is one ordered cell. The check against measurements used only VASP, with spin–orbit shifts from r²SCAN, so the steps in our DFT code are untested against measurement.", "check_against_measurements": {"summary": "Five measured barriers for electrons, all between dichalcogenides of Mo, W or Pt, were missed by 0.07 eV on average, and the difference between two that share a sheet by 0.13 eV, against 0.29 for predicting no change. Three are differences of excitons' energies that neglect their binding, so are probably too small (Baranowski 2017, Catanzaro 2023, Zhao 2024), one is converted from a valence offset (Li 2021, with Goryca 2019's gaps), and the only one from tunnelling spectra was missed by 0.26 eV (Zhang 2025). No polar sheet, no sheet of Zr, Hf or Pd, and no gap or binding energy was checked.", "properties": {"barrier for electrons": {"bar": "missed, with only five measured junctions and four independent changes, where it asks for six of each (their error in a change was 0.13 eV, against 0.29 for predicting none)", "least_change_taken_as_resolved": "0.3 eV"}}, "failed": {"barrier for holes": "an error in a change of 1.12 eV, against a bar of 0.35 and 1.07 for predicting no change, mostly through three doubtful measurements among nine"}}, "caution": "Some of these results are doubtful; see the notes after them.", "first": {"name": "PdSe2", "formula": "PdSe2", "structure_type": "pentagons, like PdSe₂", "edges_against_the_facing_vacuum_eV": {"r2SCAN": {"valence": -5.602, "conduction": -3.962}, "HSE06": {"valence": -6.01, "conduction": -3.734}, "HSE06_with_spin_orbit_shift": {"valence": -6.001, "conduction": -3.749}}, "edges_in_this_cell's_zone": ["0.42 Å⁻¹ from Γ", "0.58 Å⁻¹ from Γ"], "gap_eV": 2.252, "least_direct_gap_eV": 2.351, "vacuum_rise_from_far_to_facing_side_eV": 0.0, "before_relaxing": {"symbols": ["Pd", "Pd", "Se", "Se", "Se", "Se"], "cell": [[5.7498, 0.0, 0.0], [0.0, 5.8793, 0.0], [0.0, 0.0, 15.3986]], "positions": [[0.0, 0.0, 7.6993], [2.8749, 2.93965, 7.6993], [2.242422, -0.67612, 7.0], [-2.242422, 0.67612, 8.3986], [0.632478, 2.26353, 7.0], [-0.632478, -2.26353, 8.3986]]}, "relaxed": {"symbols": ["Pd", "Pd", "Se", "Se", "Se", "Se"], "cell": [[5.646176, 0.0, 0.0], [0.0, 5.847984, 0.0], [0.0, 0.0, 15.520992]], "positions": [[0.0, 0.0, 7.760496], [2.823088, 2.923992, 7.760496], [2.21653, 5.15414, 7.0], [3.429645, 0.693845, 8.520992], [0.606557, 2.230148, 7.0], [5.039618, 3.617837, 8.520992]]}}, "second": {"name": "HfSeS", "formula": "HfSeS", "structure_type": "octahedra, like CdI₂", "edges_against_the_facing_vacuum_eV": {"r2SCAN": {"valence": -6.076, "conduction": -4.917}, "HSE06": {"valence": -6.325, "conduction": -4.769}, "HSE06_with_spin_orbit_shift": {"valence": -6.178, "conduction": -4.767}}, "edges_in_this_cell's_zone": ["Γ", "M"], "gap_eV": 1.411, "least_direct_gap_eV": 2.289, "vacuum_rise_from_far_to_facing_side_eV": -0.069, "before_relaxing": {"symbols": ["S", "Hf", "Se"], "cell": [[3.6465, 0.0, 0.0], [-1.82325, 3.157962, 0.0], [0.0, 0.0, 17.129279]], "positions": [[-0.0, 2.105308, 7.0], [0.0, 0.0, 8.438812], [1.82325, 1.052654, 10.129279]]}, "relaxed": {"symbols": ["S", "Hf", "Se"], "cell": [[3.689182, 0.0, 0.0], [-1.844591, 3.194925, 0.0], [0.0, 0.0, 16.992775]], "positions": [[-0.0, 2.12995, 7.0], [-0.0, 0.0, 8.385896], [1.844591, 1.064975, 9.992775]]}}, "alignment": "type II, with electrons in HfSeS and holes in PdSe₂, 1.27 eV apart", "barriers_from_first_into_second_eV": {"electron": -0.983, "hole": 0.142}, "stack": {"principal_strains": [[0.0124, -0.0065], [0.0066, -0.012]], "spacing_A": 3.169, "rigid_binding_meV_per_A2": 14.3, "rise_of_second_sheet_by_the_dipole_eV": 0.035, "before_relaxing": {"symbols": ["Pd", "Pd", "Se", "Se", "Se", "Se", "Pd", "Pd", "Se", "Se", "Se", "Se", "Pd", "Pd", "Se", "Se", "Se", "Se", "Pd", "Pd", "Se", "Se", "Se", "Se", "Pd", "Pd", "Se", "Se", "Se", "Se", "Pd", "Pd", "Se", "Se", "Se", "Se", "S", "Hf", "Se", "S", "Hf", "Se", "S", "Hf", "Se", "S", "Hf", "Se", "S", "Hf", "Se", "S", "Hf", "Se", "S", "Hf", "Se", "S", "Hf", "Se", "S", "Hf", "Se", "S", "Hf", "Se", "S", "Hf", "Se", "S", "Hf", "Se", "S", "Hf", "Se", "S", "Hf", "Se", "S", "Hf", "Se", "S", "Hf", "Se", "S", "Hf", "Se"], "cell": [[13.145451, 0.0, 0.0], [-5.625232, 15.159446, 0.0], [0.0, 0.0, 21.852767]], "positions": [[-0.305876, 12.632872, 7.760496], [1.100432, 8.84301, 7.760496], [3.39828, 8.422343, 7.0], [-1.197415, 9.263678, 8.520992], [1.453384, 11.126505, 7.0], [0.747481, 6.559516, 8.520992], [5.01348, 10.106297, 7.760496], [6.419788, 6.316436, 7.760496], [8.717636, 5.895769, 7.0], [4.121941, 6.737104, 8.520992], [6.77274, 8.599931, 7.0], [6.066837, 4.032942, 8.520992], [-2.812616, 7.579723, 7.760496], [-1.406308, 3.789862, 7.760496], [0.89154, 3.369194, 7.0], [9.441297, 4.210529, 8.520992], [-1.053356, 6.073356, 7.0], [11.386193, 1.506367, 8.520992], [2.50674, 5.053149, 7.760496], [3.913048, 1.263287, 7.760496], [6.210896, 0.84262, 7.0], [1.615201, 1.683955, 8.520992], [4.266, 3.546782, 7.0], [-2.065135, 14.139239, 8.520992], [7.826096, 2.526574, 7.760496], [3.607172, 13.896159, 7.760496], [5.90502, 13.475492, 7.0], [1.309325, 14.316827, 8.520992], [9.585356, 1.020208, 7.0], [3.254221, 11.612665, 8.520992], [0.0, 0.0, 7.760496], [-4.218924, 11.369585, 7.760496], [-1.921076, 10.948917, 7.0], [6.628681, 11.790252, 8.520992], [-3.865972, 13.653079, 7.0], [8.573577, 9.08609, 8.520992], [9.405701, 1.358976, 11.859992], [10.91624, 2.845196, 13.245888], [8.891365, 3.439684, 14.852767], [7.862691, 7.601101, 11.859992], [9.37323, 9.087321, 13.245888], [7.348355, 9.681809, 14.852767], [6.86649, 4.034173, 11.859992], [8.377028, 5.520393, 13.245888], [6.352153, 6.114881, 14.852767], [5.870288, 0.467244, 11.859992], [7.380826, 1.953464, 13.245888], [5.355951, 2.547952, 14.852767], [5.32348, 10.276297, 11.859992], [6.834018, 11.762518, 13.245888], [4.809143, 12.357006, 14.852767], [4.327278, 6.709369, 11.859992], [5.837816, 8.195589, 13.245888], [3.812941, 8.790077, 14.852767], [3.331077, 3.14244, 11.859992], [4.841615, 4.628661, 13.245888], [2.81674, 5.223149, 14.852767], [-3.290357, 14.734958, 11.859992], [3.845413, 1.061732, 13.245888], [1.820538, 1.65622, 14.852767], [2.784268, 12.951494, 11.859992], [4.294806, 14.437714, 13.245888], [2.269931, 15.032202, 14.852767], [1.788066, 9.384565, 11.859992], [3.298605, 10.870786, 13.245888], [1.27373, 11.465274, 14.852767], [0.791865, 5.817637, 11.859992], [2.302403, 7.303857, 13.245888], [0.277528, 7.898345, 14.852767], [-0.204337, 2.250708, 11.859992], [1.306202, 3.736929, 13.245888], [-0.718673, 4.331417, 14.852767], [6.319681, 13.843226, 11.859992], [0.31, 0.17, 13.245888], [11.430576, 0.764488, 14.852767], [-0.751145, 12.059762, 11.859992], [0.759393, 13.545982, 13.245888], [-1.265482, 14.14047, 14.852767], [-1.747347, 8.492833, 11.859992], [-0.236809, 9.979053, 13.245888], [-2.261684, 10.573542, 14.852767], [10.401903, 4.925905, 11.859992], [-1.23301, 6.412125, 13.245888], [9.887566, 7.006613, 14.852767], [8.858893, 11.16803, 11.859992], [-2.77602, 12.65425, 13.245888], [8.344556, 13.248738, 14.852767]]}, "relaxed": {"symbols": ["Pd", "Pd", "Se", "Se", "Se", "Se", "Pd", "Pd", "Se", "Se", "Se", "Se", "Pd", "Pd", "Se", "Se", "Se", "Se", "Pd", "Pd", "Se", "Se", "Se", "Se", "Pd", "Pd", "Se", "Se", "Se", "Se", "Pd", "Pd", "Se", "Se", "Se", "Se", "S", "Hf", "Se", "S", "Hf", "Se", "S", "Hf", "Se", "S", "Hf", "Se", "S", "Hf", "Se", "S", "Hf", "Se", "S", "Hf", "Se", "S", "Hf", "Se", "S", "Hf", "Se", "S", "Hf", "Se", "S", "Hf", "Se", "S", "Hf", "Se", "S", "Hf", "Se", "S", "Hf", "Se", "S", "Hf", "Se", "S", "Hf", "Se", "S", "Hf", "Se"], "cell": [[13.145451, 0.0, 0.0], [-5.625232, 15.159446, 0.0], [0.0, 0.0, 21.779809]], "positions": [[0.034777, 12.387803, 7.916109], [1.458166, 8.591546, 7.763212], [3.750247, 8.220508, 6.998637], [-0.819438, 8.974846, 8.542349], [1.792909, 10.912775, 7.105159], [1.106526, 6.283754, 8.436458], [5.359834, 9.846077, 7.867241], [6.760294, 6.053638, 7.749371], [9.057185, 5.653101, 7.044975], [4.45478, 6.439493, 8.414354], [7.133368, 8.369702, 7.089153], [6.364485, 3.747751, 8.430151], [-2.462213, 7.309615, 7.81976], [-1.088104, 3.521604, 7.824914], [1.18796, 3.072359, 7.050385], [9.745902, 3.916421, 8.522527], [-0.744458, 5.792492, 7.003434], [11.687216, 1.250687, 8.630795], [2.837929, 4.763646, 7.688985], [4.239609, 1.000092, 7.827037], [6.5227, 0.553099, 7.03976], [1.95727, 1.448451, 8.617647], [4.571031, 3.240789, 6.925691], [-1.715647, 13.902713, 8.663742], [8.145586, 2.239943, 7.760558], [3.94448, 13.629551, 7.907045], [6.243461, 13.226436, 7.174996], [1.649793, 14.089659, 8.619065], [9.927844, 0.731007, 7.082318], [3.586377, 11.330055, 8.635692], [0.327504, -0.2541, 7.946768], [-3.870304, 11.113629, 7.929924], [-1.589144, 10.736088, 7.135361], [6.969075, 11.509916, 8.657163], [-3.538296, 13.408448, 7.19144], [8.936113, 8.801597, 8.611749], [9.180601, 1.558795, 11.668194], [10.67915, 3.038127, 13.106323], [8.649951, 3.590501, 14.732311], [7.622911, 7.772537, 11.797092], [9.131851, 9.267667, 13.192443], [7.097516, 9.911664, 14.767772], [6.639321, 4.256482, 11.761355], [8.145204, 5.711933, 13.18922], [6.104421, 6.298147, 14.797991], [5.639708, 0.647705, 11.664719], [7.145343, 2.141894, 13.0726], [5.11952, 2.704751, 14.707452], [5.094943, 10.416498, 11.745011], [6.597695, 11.949464, 13.091052], [4.573754, 12.575363, 14.69289], [4.086114, 6.899139, 11.801806], [5.602201, 8.375096, 13.188108], [3.565446, 9.009781, 14.783156], [3.104345, 3.360673, 11.714592], [4.606986, 4.819139, 13.164836], [2.57208, 5.3948, 14.777911], [-3.519189, 14.900534, 11.682869], [3.608413, 1.255962, 13.058822], [1.585824, 1.823982, 14.692545], [2.553331, 13.100184, 11.703814], [4.061158, 14.626715, 13.048391], [2.038248, 15.223944, 14.67114], [1.551345, 9.535227, 11.747658], [3.061518, 11.04546, 13.123666], [1.036761, 11.683173, 14.721949], [0.546649, 6.018283, 11.80057], [2.063803, 7.491045, 13.192596], [0.035019, 8.11331, 14.797356], [-0.428309, 2.459421, 11.702725], [1.075916, 3.929535, 13.133305], [-0.960363, 4.485291, 14.76049], [6.09456, 14.008769, 11.664359], [0.071621, 0.359644, 13.061328], [11.191206, 0.940401, 14.679042], [-0.978692, 12.203365, 11.711005], [0.518844, 13.732099, 13.077814], [-1.500923, 14.346337, 14.683745], [-1.998101, 8.649768, 11.796736], [-0.472631, 10.159914, 13.144096], [-2.495457, 10.796495, 14.754868], [10.169461, 5.145105, 11.780864], [-1.470159, 6.598085, 13.207863], [9.639277, 7.201312, 14.816451], [8.646053, 11.307066, 11.73743], [-3.009715, 12.833525, 13.098676], [-5.04363, 13.457175, 14.688946]]}}, "notes_on_the_results": {"warnings": ["One barrier is too near zero for this method to settle the type of alignment."]}, "run_times": ["relaxation in r²SCAN+rVV10, in our DFT code (87 atoms): 219 s on 16 vCPUs (Intel Xeon).", "single point in r²SCAN+rVV10, in our DFT code, 3 runs (36 to 87 atoms): 49 to 62 s each on 16 vCPUs (AMD EPYC, Intel Xeon)."]}